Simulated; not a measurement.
{"formula": "Rh5Ir2Zn", "space_group": "I4/mmm", "property": "relaxed structure and formation energy", "method": {"name": "r²SCAN", "program": "dft", "known_error": "On alloys and other crystals with few anions or none in our tests, it missed measured formation enthalpies by 0.05 eV per atom and volumes by 1.5% on average. Its competing phases and elements may have used any of our builds. Put on one zero, their energies agreed within 0.13 meV per atom in nine of ten, but about one magnetic run in fifty ended in another state."}, "notes": ["A learned potential took the relaxation's first steps, and DFT finished it. No distortion of lower symmetry was looked for, except any that an order of spins or orbitals brings, so the crystal may be unstable against one.", "The values with spin–orbit coupling rest on a further run, with no atom moved. All the others leave it out.", "The hull is built from a list of measured and predicted phases of these elements, in the same method. Most of those were relaxed by a learned potential and then loosely by DFT, which in a few left the potential's cell as it was.", "In our tests the cohesive energies of 22 transition metals missed by 0.4 eV per atom on average, and a compound carries its elements' errors in proportion.", "The states at the Fermi level are averaged over about 0.1 eV.", "A label such as Rh1 counts that element's sites, in the structure's order.", "The formation energy is relative to fcc Rh, fcc Ir and hcp Zn.", "Our list of phases has no other structure of this formula, so none was compared."], "structure": {"cell": {"a": 3.814, "c": 15.227}, "sites": [["Rh", "2a", 0, 0, 0], ["Rh", "8g", 0, 0.5, 0.1267], ["Ir", "4e", 0, 0, 0.2512], ["Zn", "2b", 0, 0, 0.5]], "relaxed_in": "r²SCAN", "before_relaxation": {"source": "a calculated one from the Alexandria database", "space_group": "I4/mmm", "cell": {"a": 3.854, "c": 15.368}, "sites": [["Rh", "2a", 0, 0, 0], ["Rh", "8g", 0, 0.5, 0.1269], ["Ir", "4e", 0, 0, 0.251], ["Zn", "2b", 0, 0, 0.5]]}}, "values": {"formation_energy_eV_per_atom": -0.082, "energy_above_hull_meV_per_atom": 46, "cohesive_energy_eV_per_atom": 5.45, "band_gap_eV": 0.0, "states_at_fermi_level_per_eV_per_atom": 1.07, "unenhanced_sommerfeld_coefficient_mJ_per_K2_per_mol_of_atoms": 2.52, "density_g_per_cm3": 14.46, "volume_Å3_per_atom": 13.84, "magnetic_order": "none", "formation_energy_with_spin_orbit_eV_per_atom": -0.09, "band_gap_with_spin_orbit_eV": 0.0, "states_at_fermi_level_with_spin_orbit_per_eV_per_atom": 1.08, "dimensions_of_bonding": 3, "is_polar": false, "nearest_neighbours_Å": {"Rh–Ir": 2.66, "Rh–Zn": 2.7}, "neighbours": {"Rh1": "4 Zn at 2.70 Å and 8 Rh at 2.71 Å [cuboctahedron]", "Rh2": "4 Ir (2 at 2.66 and 2 at 2.69 Å), 6 Rh (4 at 2.70 and 2 at 2.71 Å) and 2 Zn at 2.71 Å [cuboctahedron]", "Ir": "8 Rh (4 at 2.66 and 4 at 2.69 Å) and 4 Ir at 2.70 Å [cuboctahedron]", "Zn": "12 Rh (4 at 2.70 and 8 at 2.71 Å) [cuboctahedron]"}, "shortest_distances_of_other_pairs_Å": {"Ir–Zn": 3.79, "Zn–Zn": 3.81}, "lowest_mixture_of_other_formulas": [{"formula": "Rh2Ir", "space_group": "Immm", "share_of_atoms": 0.75, "formation_energy_eV_per_atom": -0.025, "structure_is_from": "Alexandria"}, {"formula": "RhZn", "space_group": "Pm-3m", "share_of_atoms": 0.25, "formation_energy_eV_per_atom": -0.436, "structure_is_from": "the Materials Project"}], "energy_above_that_mixture_meV_per_atom": 46}, "notes_on_the_results": {"notes": ["No lower state came from starting with parallel or opposed spins."]}, "run_times": {"relaxation_and_ground_state": ["The learned potential PET-MAD, first guess at the structure, which DFT may not use (8 atoms): 16 s on 4 vCPUs (AMD EPYC).", "r²SCAN single point, 17 runs: from 7 s (8 atoms, 400 k-points, light settings) to 24 s (16 atoms, 196 k-points, spin-polarised, light settings) on 4 vCPUs (AMD EPYC), summing to 4.0 min.", "r²SCAN single point, 2 runs (16 atoms, spin-polarised, light settings): 15 s (200 k-points) and 23 s (288 k-points) on 16 vCPUs (AMD EPYC).", "r²SCAN relaxation (8 atoms, 400 k-points, 5 steps): 15 s on 4 vCPUs (AMD EPYC).", "r²SCAN relaxation (8 atoms, 800 k-points, 3 steps): 10 s on 16 vCPUs (AMD EPYC).", "r²SCAN single point with band energies (8 atoms, 400 k-points, bands at 172 k-points): 18 s on 4 vCPUs (AMD EPYC).", "r²SCAN single point with density of states (8 atoms, 243 k-points, 1,944-point k-mesh for the density of states): 16 s on 4 vCPUs (AMD EPYC).", "r²SCAN+SOC single point with density of states (8 atoms, 243 k-points, 1,944-point k-mesh for the density of states): 23 s on 16 vCPUs (AMD EPYC).", "Together these used 39 vCPU-minutes."]}}